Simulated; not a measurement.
{"formula": "Sr2Sb", "space_group": "I4/mmm", "property": "phonon-limited electrical resistivity", "method": {"name": "An attempt at harmonic phonons and their coupling to the electrons by linear response in r²SCAN, without spin–orbit coupling, and then at the Boltzmann equation, whose result our own script scales to the converged plasma energy", "program": "dft", "known_error": "In our tests it gave 0.35 to 1.6 times the measured resistivities of 37 compounds, and typically 0.85 times. Those runs had passed the checks that this one failed."}, "notes": ["The second relaxation and the linear response have no dispersion forces."], "caution": "Some of these results are doubtful; see the notes after them.", "structure": {"cell": {"a": 5.008, "c": 17.744}, "sites": [["Sr", "4c", 0, 0.5, 0], ["Sr", "4e", 0, 0, 0.1779], ["Sb", "4e", 0, 0, 0.3652]], "relaxed_in": "r²SCAN+rVV10", "starting_structure": "a calculated one from the Materials Project"}, "values": {"resistivity_300K_microohm_cm": null}, "ground_state": {"method": "r²SCAN+rVV10", "program": "dft", "energy_above_hull_meV_per_atom": 30, "magnetic_order": "none"}, "notes_on_the_results": {"notes": ["No value is given. It is a semimetal or a poor metal, with a plasma energy of 1.0 eV in r²SCAN, whose few carriers depend too much on the functional and the mesh.", "The run's numbers follow all the same. They may be far off.", "The DFT code relaxed the crystal again in r²SCAN, where its volume is 1.8% larger. Linear response gave its harmonic phonons and their coupling to the electrons, on a mesh that stands for a supercell 14 Å wide. The electrons' smearing of 0.4 eV, with which the phonons were calculated, can hide a weak charge-density wave. For the sums over the Fermi surface, the phonons and their coupling were interpolated onto a much denser mesh.", "By the Boltzmann equation, phonons give a perfect crystal 83.2 μΩ cm at 300 K, as the inverse of its mean conductivity. It is 60.1 in the plane of a and b, and 357 along c.", "Carriers, in r²SCAN: a plasma energy of 0.99 eV, 0.24 states per eV per atom at the Fermi level, and a root mean square speed of 0.24 × 10⁶ m/s. The plasma energy is a root mean square over directions. It is 1.18 in the plane of a and b, and 0.417 along c. The density of states is averaged over much less than 0.1 eV, and a mean over that range differs from it.", "Scattering: λ = 0.06, and λ_tr = 0.08 with each collision counted by how much it turns the current. Half of λ_tr comes from phonons under 11.2 meV. The lifetime, by Drude's formula, is 59.8 fs.", "In μΩ cm, the resistivity is 1207 λ_tr over the square of the plasma energy in eV, times 0.98 for how fully 300 K excites the phonons, and times 0.89 for the rest: the current favours the states that scatter least, and the bands change within kT of the Fermi level. With only the temperature and the phonons' excitation changed, as in Ziman's formula, it rises by 0.344% per K at 300 K, and falls to 17.4 μΩ cm at 77 K, where that formula errs high. Half of the resistivity at 77 K comes from phonons under 9.9 meV.", "The mean free path, weighted by the current, is 14.5 nm. A square wire 8 nm wide along a, the best of three directions at right angles, would have 135 μΩ cm, if its walls scatter every electron diffusely. Wires in other directions may differ: in our two tests on cubic metals, they gave up to 7% more in NiAl, and about twice as much in ReO₃.", "By Drude's formula, the resistivity is scaled from the plasma energy on the Fermi surface's mesh to the converged one. The mean free path isn't scaled, and its change with the mesh isn't given. With an eighth of the points on the mesh for the Fermi surface, the resistivity comes out 3% higher, and changes by up to 15% along single directions, and the wire's differs by 3%. The density of states on the mesh for the Fermi surface is 18% below the converged one, so λ is probably about as much too low. The figure that is given for the states at the Fermi level is the converged one, and not the mesh's. The phonons' own mesh wasn't refined. The phonons were calculated directly at none of the wavevectors that would double the primitive cell, so an instability there could be missed. The usual correction of the interpolated phonons, from a finer mesh of k-points, couldn't be had, so they are interpolated plainly, which can put λ a fifth or more off."]}, "run_times": {"this_property": ["r²SCAN single point (6 atoms, 75 k-points): 5 s on 4 vCPUs (Intel Xeon 6975P-C).", "r²SCAN relaxation (6 atoms, 243 k-points, 5 steps): 25 s on 4 vCPUs (Intel Xeon Platinum 8375C).", "r²SCAN relaxation (6 atoms, 392 k-points, 3 steps): 9 s on 16 vCPUs (AMD EPYC).", "r²SCAN DFPT electron–phonon coupling with its ground state, Boltzmann resistivity and Eliashberg equations (6 atoms, 72 k-points, 9-point q-mesh, 1,944-point fine k- and q-mesh): 11 min on 16 vCPUs (AMD EPYC).", "Together these used 3.0 vCPU-hours."]}}